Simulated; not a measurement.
{"formula": "EuSn3I8", "space_group": "R-3m", "property": "Mössbauer parameters", "of": {"nucleus": "151Eu"}, "method": {"name": "r²SCAN+rVV10", "program": "dft", "known_error": "In our tests its isomer shifts missed 26 measured ones by 1.3 mm/s on average, of a range of 14."}, "notes": ["The parameters are for atoms at rest. Velocities are for the γ ray of 21.54 keV. The coupling is eQVzz, for the ground level's tabulated quadrupole moment Q of +903 mb (Stone, IAEA, INDC(NDS)-0833, 2021).", "The isomer shift is against EuF₃, from the density at the nucleus by a straight line that is fitted to the measured shifts of 26 sites. It spreads the shifts of Eu(II) about half as widely again as they are measured. For Eu(III) it has held only in oxides and a fluoride. Beside Cl and Br, r²SCAN left that ion partly divalent, and its shift 4 mm/s too low. We haven't compared this nucleus's calculated couplings with measured ones.", "Spin–orbit coupling is left out, which can move the gradients at and beside Eu, Sn and I. In our tests it moved some heavy elements' by next to nothing, and Bi's in Bi₂Se₃ by over half.", "The gradients are those of the magnetic state, whose order, uneven filling of the orbitals or slight distortion can give a site a gradient or an asymmetry that the structure's symmetry forbids.", "The remaining notes are on the crystal's structure and ground state.", "r²SCAN can make the volume of a compound of divalent Eu 5% too small.", "r²SCAN puts europium's filled 4f states too high, so the real gap may be much wider than r²SCAN's.", "The ground state's two gaps alone don't show whether spin–orbit coupling has inverted the bands.", "With spin–orbit coupling a gap in r²SCAN+rVV10 is usually too narrow, unless the bands are inverted, so it needn't be nearer the real one than the gap without.", "r²SCAN+rVV10 can choose the wrong magnetic order, or give one to a crystal that really has none."], "caution": "The crystal's structure or ground state is in some doubt; see the notes after the results.", "values": {"sites": {"Eu": {"isomer_shift_mm_per_s": -12.9, "quadrupole_coupling_mm_per_s": -0.85, "Vzz_1e21_V_per_m2": -0.68, "asymmetry": 0, "Vzz_axis": "along c"}}}, "structure": {"cell": {"a": 4.514, "c": 84.351}, "sites": [["Eu", "3a", 0, 0, 0], ["Sn", "3b", 0, 0, 0.5], ["Sn", "6c", 0, 0, 0.0838], ["I", "6c", 0, 0, 0.1885], ["I", "6c", 0, 0, 0.2713], ["I", "6c", 0, 0, 0.3557], ["I", "6c", 0, 0, 0.4389]], "relaxed_in": "r²SCAN+rVV10", "starting_structure": "a calculated one, made by putting other elements into a structure from the Materials Project or the Crystallography Open Database and relaxing it with the learned potential PET-OMat"}, "ground_state": {"method": "r²SCAN+rVV10", "program": "dft", "energy_above_hull_meV_per_atom": 5, "magnetic_order": "ferromagnetic", "kind_of_order_is_decided_in_this_method": false}, "notes_on_the_results": {"notes": ["No hyperfine field is given, since in our tests at Eu and Gd its contact part was 3 to 8 times the whole measured field.", "The remaining notes are on the crystal's structure and ground state.", "The magnetic order is undecided, since the lowest states are too close to rank with confidence."]}, "run_times": {"this_property": ["r²SCAN+rVV10 single point with electric field gradients (12 atoms, 128 k-points, spin-polarised): 76 s on 16 vCPUs (Intel Xeon)."]}}